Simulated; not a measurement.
{"property": "hyperfine couplings of a paramagnetic defect, as ESR and ENDOR would see them", "host": "wurtzite GaN", "formula": "GaN", "defect": "S on a site of N next to a vacancy of Ga", "symbol": "S_N–v_Ga", "charge": 0, "spin_S": "1", "method": "Every coupling is calculated by DFT, and not measured, in the plane-wave PAW program VASP 6.6.1 (a patched build), with the tensors as in Szász, Hornos, Marsman and Gali (Phys. Rev. B 88, 075202). Each is under its method's name: the screened hybrid HSE06; DD-PBE0, an unscreened hybrid with a share of 1/ε∞ = 0.184 of exact exchange (with ε∞ from r²SCAN in our DFT code); the meta-GGA r²SCAN; or the GGA PBEsol. With less exact exchange a trapped carrier tends to spread further. The cell has 156 sites, on r²SCAN's lattice from our DFT code, with the Γ point alone, a cutoff of 405 eV and the PAW files Ga_d_GW, N and S_GW. The starting structure and the spin came from an earlier search over sites, shapes and spins, in r²SCAN and HSE06 in our DFT code. HSE06 relaxed it at that spin, aiming at forces under 0.05 eV/Å. Each method was then made self-consistent at that one structure and spin, from HSE06's orbitals. To show the one k-point's error, which is probably smaller in the hybrids, PBEsol was also run on a 2×2×2 Monkhorst–Pack mesh. The contact term includes VASP's perturbative term for the core's polarisation at N, which VASP finds with a GGA's potential in every method. It leaves out the frozen core's polarisation at Ga and S. No zero-field splitting is given, since this method can't give one for spins on heavier atoms or on separate anions. The calculation is scalar-relativistic, with no spin–orbit coupling, and so has no g shift and no orbital term. It has no vibrations either. Nuclear spins, moments and abundances are from EasySpin's table, after Stone (IAEA INDC(NDS)-0658 and 0650).", "lab_check": "For nuclei other than transition-metal guests' own, the method passed its check against 73 measured couplings of 45 centres: HSE06's median error in a coupling's size was 7%, with 65 within 30%. DD-PBE0's was 7%, r²SCAN's 10% and PBEsol's 19%. HSE06's median error in 16 measured quadrupole couplings' sizes was 8%, and 58 of 71 centres had the point group of their source's model. Signs weren't checked, and many of the measured values were read from abstracts or from others' tables. Another 8 measured centres have no finished calculation.", "known_error": "In tests in HSE06 on a few centres, the largest coupling of the atom with the most spin changed by up to 7% in a cell twice as large (5 centres, in SiC, AlN, Si₃N₄ and HfO₂), by up to 3% with a higher cutoff and finer grids (9 centres), and by under 1% when relaxed further (10). In the first two of those tests, weaker couplings changed by up to 11% and 6%. All of those were at the Γ point. For five more centres in smaller cells of InGaZnO₄, In₂O₃ and ZnO, three of them at a mean-value point, the higher cutoff and finer grids changed none by over 4%. In narrower gaps the spin reaches further, and the errors are larger: for Se⁺ in Si, in PBEsol, 512 sites on a mesh changed the nearest Si's coupling by about 20%, and a weaker one by over a factor of two. Each PAW file was tested on a few small radicals or free ions, against all-electron X2C in PySCF in the same functional, with the coupling's operator by our own code. Each isotope below has VASP's error in a for the worst test with s-like spin, and for the worst with pure p or d spin, whose a comes from polarisation alone, where there was such a test. Those errors are percentages of the all-electron HSE06 value, and a positive one lies on the side away from zero. With p or d spin, much of r²SCAN's and PBEsol's difference from HSE06 in a is this error in the core's treatment, so b and the atoms' spins compare the functionals more fairly. The field gradients weren't tested in that way. Quadrupole couplings of B, Zn, Ga, Ge and In may be somewhat off. Searching 61 defects again, with three times the random moves, found a lower state at 7 of their 183 stable charges (4%).", "definitions": "Couplings are for H = S·A·I, with the state's whole spin S, and include the sign of the isotope's magnetic moment. The isotropic part a is the contact term. The axial part b is half of the dipolar principal value of largest size, so an axial tensor has a + 2b along its axis and a − b across it. At g = 2, 28.0 MHz splits a line by 1 mT. Vzz is the electric field gradient's principal value of largest size, and η is |Vxx − Vyy|/|Vzz|. In the methods other than HSE06, b and Vzz are from the principal values whose axes lie nearest to HSE06's. An atom's spin is the net spin, in electrons, of all the space that is nearer to it than to any other atom, so a vacancy's is shared among its neighbours. The parts by angular momentum are those within its PAW sphere, which misses much of a diffuse orbital and can take in some of a neighbour's. Places are in Å from the defect's middle. They and the axes are in the Cartesian frame of the primitive cell below. A small v is a vacancy.", "structure_in_HSE06": {"in_words": "One S lies 0.43 Å from a 4-fold site of N, with 3 Ga at 2.25 to 2.29 Å. A 4-fold site of Ga is empty, 1.52 Å from the S.", "atoms_as_element_x_y_z_spin": ["S 0.62 -0.38 -0.24 0.06", "N -0.62 2.36 -0.44 0.02", "N -2.43 -0.68 -0.50 0.85", "N -0.60 0.36 2.48 0.85", "Ga 0.97 -2.53 0.31 0.00", "Ga 2.66 0.47 0.31 0.01", "Ga 0.94 -0.52 -2.51 0.01"]}, "spin_on_all_atoms_by_element": {"HSE06": {"Ga": -0.01, "N": 1.96, "S": 0.06}, "DD-PBE0": {"Ga": -0.01, "N": 1.95, "S": 0.06}, "r²SCAN": {"Ga": -0.02, "N": 1.97, "S": 0.06}, "PBEsol": {"Ga": 0.02, "N": 1.93, "S": 0.05}, "PBEsol on the mesh": {"Ga": 0.02, "N": 1.93, "S": 0.05}}, "isotopes": {"³³S": {"I": "3/2", "γ/2π_MHz/T": 3.272, "Q_barn": -0.0678, "natural_abundance_percent": 0.76, "tests_on_radicals": {"with s-like spin": {"all_electron_a_in_HSE06_MHz": 230, "VASP's_error_percent": {"HSE06": 1, "r²SCAN": -3, "PBEsol": 3}}, "with pure p spin": {"all_electron_a_in_HSE06_MHz": 34.3, "VASP's_error_percent": {"HSE06": -1, "r²SCAN": -18, "PBEsol": 18}}, "VASP's_error_in_b_in_HSE06_percent": 0}}, "¹⁴N": {"I": "1", "γ/2π_MHz/T": 3.078, "Q_barn": 0.02044, "natural_abundance_percent": 99.632, "tests_on_radicals": {"with s-like spin": {"all_electron_a_in_HSE06_MHz": 127, "VASP's_error_percent": {"HSE06": 2, "r²SCAN": 13, "PBEsol": 5}}, "with pure p spin": {"all_electron_a_in_HSE06_MHz": 26.2, "VASP's_error_percent": {"HSE06": 6, "r²SCAN": 67, "PBEsol": 22}}, "VASP's_error_in_b_in_HSE06_percent": 3}}, "⁶⁹Ga": {"I": "3/2", "γ/2π_MHz/T": 10.248, "Q_barn": 0.171, "natural_abundance_percent": 60.108, "tests_on_radicals": {"with s-like spin": {"all_electron_a_in_HSE06_MHz": 1783, "VASP's_error_percent": {"HSE06": -1, "r²SCAN": -3, "PBEsol": 0}}, "with pure p spin": {"all_electron_a_in_HSE06_MHz": -310, "VASP's_error_percent": {"HSE06": 22, "r²SCAN": 31, "PBEsol": 5}}, "VASP's_error_in_b_in_HSE06_percent": -2}}}, "about_the_shells": "No symmetry was imposed on the runs. The approximate point group has those of the crystal's operations that keep the nearby atoms within 0.07 Å (0.2 Å in a flexible network, if its bonds match), and the main spins and their couplings within 15%, in HSE06 or on a mesh if one was run. Spins and tensors are averaged over it, since the supercell and its k-point often have less symmetry than the defect. Where they split like nuclei by more than that, the group found is too low. A shell is the nuclei of one element that lie about as far from the defect's middle and whose principal values match within about 5% of the largest, by symmetry or by chance. Its values are their mean, and its place, neighbours and axis are those of one of them. Only the defect's own atoms, those with the most spin and the most strongly coupled are given, and none that lies nearly as close to the defect's image in the next cell. The values are for one frozen structure, whose spin can be gathered on fewer atoms than ESR finds. A real centre that hops or tunnels between like distortions shows their average, and one on another of the host's sites may differ.", "approximate_point_group": "C1", "shells": [{"nucleus": "³³S", "count": 1, "role": "the defect's own", "place_Å": "0.62 -0.38 -0.24", "from_the_nearest_atom_with_the_most_spin_Å": 3.07, "neighbours": "3 Ga at 2.25 to 2.29 Å", "spin_on_each_atom": {"HSE06": 0.055, "DD-PBE0": 0.058, "r²SCAN": 0.057, "PBEsol": 0.05, "PBEsol on the mesh": 0.051}, "spin_in_its_sphere_in_HSE06": {"s": 0.008, "p": 0.035, "d": 0.001}, "isotropic_a_MHz": {"HSE06": 18.1, "DD-PBE0": 16.7, "r²SCAN": 16.0, "PBEsol": 3.85, "PBEsol on the mesh": 4.32}, "axial_b_MHz": {"HSE06": 2.26, "DD-PBE0": 2.34, "r²SCAN": 2.17, "PBEsol": 1.42, "PBEsol on the mesh": 1.5}, "principal_values_in_HSE06_MHz": [22.6, 16.4, 15.2], "axis_of_b_in_HSE06": "0.86 -0.24 -0.45", "quadrupole_coupling_eQVzz/h_MHz": {"HSE06": 4.13, "DD-PBE0": 4.18, "r²SCAN": 4.37, "PBEsol": 6.23, "PBEsol on the mesh": 6.0}, "η_in_HSE06": 0.08}, {"nucleus": "¹⁴N", "count": 2, "role": "the one with the most spin in HSE06", "place_Å": "-2.43 -0.68 -0.50", "neighbours": "3 Ga at 1.93 to 1.94 Å", "spin_on_each_atom": {"HSE06": 0.85, "DD-PBE0": 0.827, "r²SCAN": 0.811, "PBEsol": 0.656, "PBEsol on the mesh": 0.669}, "spin_in_its_sphere_in_HSE06": {"s": 0.024, "p": 0.545}, "isotropic_a_MHz": {"HSE06": 18.7, "DD-PBE0": 17.2, "r²SCAN": 30.9, "PBEsol": 12.1, "PBEsol on the mesh": 12.4}, "core's_part_of_a_in_HSE06_MHz": -19.9, "axial_b_MHz": {"HSE06": 19.4, "DD-PBE0": 19.1, "r²SCAN": 18.9, "PBEsol": 14.9, "PBEsol on the mesh": 15.2}, "principal_values_in_HSE06_MHz": [57.6, -0.82, -0.64], "axis_of_b_in_HSE06": "0.83 0.46 0.31", "quadrupole_coupling_eQVzz/h_MHz": {"HSE06": 4.18, "DD-PBE0": 4.03, "r²SCAN": 3.81, "PBEsol": 2.5, "PBEsol on the mesh": 2.61}, "η_in_HSE06": 0.04}, {"nucleus": "⁶⁹Ga", "count": 1, "place_Å": "-2.20 -2.44 0.26", "from_the_nearest_atom_with_the_most_spin_Å": 1.93, "neighbours": "4 N at 1.93 to 1.95 Å", "spin_on_each_atom": {"HSE06": -0.005, "DD-PBE0": -0.004, "r²SCAN": -0.006, "PBEsol": -0.001, "PBEsol on the mesh": -0.002}, "spin_in_its_sphere_in_HSE06": {"s": -0.006, "p": -0.011, "d": 0.009}, "isotropic_a_MHz": {"HSE06": -52.4, "DD-PBE0": -50.3, "r²SCAN": -54.1, "PBEsol": -42.9, "PBEsol on the mesh": -41.8}, "axial_b_MHz": {"HSE06": 0.53, "DD-PBE0": 0.48, "r²SCAN": 0.62, "PBEsol": 0.66, "PBEsol on the mesh": 0.68}, "principal_values_in_HSE06_MHz": [-53.3, -52.6, -51.4], "axis_of_b_in_HSE06": "0.86 -0.07 0.50", "quadrupole_coupling_eQVzz/h_MHz": {"HSE06": 9.66, "DD-PBE0": 9.58, "r²SCAN": 9.27, "PBEsol": 8.82, "PBEsol on the mesh": 8.76}, "η_in_HSE06": 0.59}, {"nucleus": "⁶⁹Ga", "count": 1, "place_Å": "-3.82 0.42 0.26", "from_the_nearest_atom_with_the_most_spin_Å": 1.93, "neighbours": "4 N at 1.92 to 1.95 Å", "spin_on_each_atom": {"HSE06": -0.004, "DD-PBE0": -0.003, "r²SCAN": -0.006, "PBEsol": -0.002, "PBEsol on the mesh": -0.002}, "spin_in_its_sphere_in_HSE06": {"s": -0.006, "p": -0.011, "d": 0.009}, "isotropic_a_MHz": {"HSE06": -50.9, "DD-PBE0": -48.9, "r²SCAN": -52.6, "PBEsol": -41.3, "PBEsol on the mesh": -41.0}, "axial_b_MHz": {"HSE06": 0.5, "DD-PBE0": 0.43, "r²SCAN": 0.56, "PBEsol": -0.14, "PBEsol on the mesh": -0.03}, "principal_values_in_HSE06_MHz": [-51.8, -51.0, -49.9], "quadrupole_coupling_eQVzz/h_MHz": {"HSE06": 12.1, "DD-PBE0": 12.1, "r²SCAN": 11.7, "PBEsol": 11.3, "PBEsol on the mesh": 11.2}, "η_in_HSE06": 0.7}, {"nucleus": "⁶⁹Ga", "count": 1, "place_Å": "-2.25 -0.57 2.85", "from_the_nearest_atom_with_the_most_spin_Å": 1.93, "neighbours": "4 N at 1.93 to 1.96 Å", "spin_on_each_atom": {"HSE06": -0.004, "DD-PBE0": -0.003, "r²SCAN": -0.006, "PBEsol": -0.001, "PBEsol on the mesh": -0.001}, "spin_in_its_sphere_in_HSE06": {"s": -0.006, "p": -0.011, "d": 0.009}, "isotropic_a_MHz": {"HSE06": -50.1, "DD-PBE0": -47.9, "r²SCAN": -51.2, "PBEsol": -39.9, "PBEsol on the mesh": -40.1}, "axial_b_MHz": {"HSE06": 0.67, "DD-PBE0": 0.61, "r²SCAN": 0.7, "PBEsol": 0.72, "PBEsol on the mesh": 0.73}, "principal_values_in_HSE06_MHz": [-51.0, -50.5, -48.7], "axis_of_b_in_HSE06": "0.46 0.30 0.84", "quadrupole_coupling_eQVzz/h_MHz": {"HSE06": 11.4, "DD-PBE0": 11.4, "r²SCAN": 11.1, "PBEsol": 10.8, "PBEsol on the mesh": 10.8}, "η_in_HSE06": 0.1}, {"nucleus": "⁶⁹Ga", "count": 1, "place_Å": "1.04 -0.58 2.85", "from_the_nearest_atom_with_the_most_spin_Å": 1.93, "neighbours": "4 N at 1.93 to 1.96 Å", "spin_on_each_atom": {"HSE06": -0.007, "DD-PBE0": -0.006, "r²SCAN": -0.008, "PBEsol": -0.003, "PBEsol on the mesh": -0.003}, "spin_in_its_sphere_in_HSE06": {"s": -0.006, "p": -0.012, "d": 0.008}, "isotropic_a_MHz": {"HSE06": -50.2, "DD-PBE0": -48.0, "r²SCAN": -51.2, "PBEsol": -41.5, "PBEsol on the mesh": -41.3}, "axial_b_MHz": {"HSE06": 0.47, "DD-PBE0": 0.43, "r²SCAN": 0.56, "PBEsol": 0.57, "PBEsol on the mesh": 0.56}, "principal_values_in_HSE06_MHz": [-51.0, -50.4, -49.3], "axis_of_b_in_HSE06": "-0.40 0.23 0.89", "quadrupole_coupling_eQVzz/h_MHz": {"HSE06": 10.4, "DD-PBE0": 10.2, "r²SCAN": 10.1, "PBEsol": 9.3, "PBEsol on the mesh": 9.43}, "η_in_HSE06": 0.15}, {"nucleus": "⁶⁹Ga", "count": 1, "place_Å": "-2.20 -0.53 -2.42", "from_the_nearest_atom_with_the_most_spin_Å": 1.94, "neighbours": "4 N at 1.92 to 1.95 Å", "spin_on_each_atom": {"HSE06": -0.003, "DD-PBE0": -0.003, "r²SCAN": -0.005, "PBEsol": 0.0, "PBEsol on the mesh": 0.0}, "spin_in_its_sphere_in_HSE06": {"s": -0.005, "p": -0.011, "d": 0.01}, "isotropic_a_MHz": {"HSE06": -48.0, "DD-PBE0": -46.1, "r²SCAN": -50.2, "PBEsol": -39.8, "PBEsol on the mesh": -39.5}, "axial_b_MHz": {"HSE06": 1.6, "DD-PBE0": 1.59, "r²SCAN": 1.58, "PBEsol": 1.65, "PBEsol on the mesh": 1.62}, "principal_values_in_HSE06_MHz": [-50.5, -48.6, -44.8], "axis_of_b_in_HSE06": "0.74 0.43 -0.51", "quadrupole_coupling_eQVzz/h_MHz": {"HSE06": 12.6, "DD-PBE0": 12.3, "r²SCAN": 11.6, "PBEsol": 9.84, "PBEsol on the mesh": 9.96}, "η_in_HSE06": 0.69}, {"nucleus": "⁶⁹Ga", "count": 1, "place_Å": "-0.61 2.27 2.82", "from_the_nearest_atom_with_the_most_spin_Å": 1.93, "neighbours": "4 N at 1.93 to 1.97 Å", "spin_on_each_atom": {"HSE06": -0.005, "DD-PBE0": -0.005, "r²SCAN": -0.007, "PBEsol": -0.003, "PBEsol on the mesh": -0.003}, "spin_in_its_sphere_in_HSE06": {"s": -0.005, "p": -0.011, "d": 0.008}, "isotropic_a_MHz": {"HSE06": -47.7, "DD-PBE0": -45.6, "r²SCAN": -48.8, "PBEsol": -38.7, "PBEsol on the mesh": -38.9}, "axial_b_MHz": {"HSE06": 0.43, "DD-PBE0": 0.39, "r²SCAN": 0.52, "PBEsol": 0.67, "PBEsol on the mesh": 0.64}, "principal_values_in_HSE06_MHz": [-48.3, -48.0, -46.9], "axis_of_b_in_HSE06": "-0.02 -0.45 0.89", "quadrupole_coupling_eQVzz/h_MHz": {"HSE06": 16.7, "DD-PBE0": 16.6, "r²SCAN": 16.3, "PBEsol": 15.5, "PBEsol on the mesh": 15.6}, "η_in_HSE06": 0.22}], "agreement_between_methods": {"about": "Each is against HSE06. The overlap is 1 − Σ|s − s′|/Σ(|s| + |s′|) over all atoms, and is 1 where their spins are the same. The counts and the mean are over the shells above that have a principal value of 5 MHz or more in HSE06, and the mean is of the changes' sizes, in the principal value whose axis lies nearest to that of HSE06's largest.", "DD-PBE0": {"overlap_of_the_atoms'_spins": 0.98, "shells_with_the_same_sign_of_a": "8 of 8", "same_strongest_shell": true, "mean_change_in_the_largest_principal_value_percent": 4}, "r²SCAN": {"overlap_of_the_atoms'_spins": 0.96, "shells_with_the_same_sign_of_a": "8 of 8", "same_strongest_shell": true, "mean_change_in_the_largest_principal_value_percent": 6}, "PBEsol": {"overlap_of_the_atoms'_spins": 0.81, "shells_with_the_same_sign_of_a": "8 of 8", "same_strongest_shell": false, "mean_change_in_the_largest_principal_value_percent": 26}}, "host_crystal": {"space_group": "P6_3mc", "primitive_cell_Å": ["3.1839 0.0000 0.0000", "-1.5920 2.7574 0.0000", "0.0000 0.0000 5.1846"], "supercell_matrix": [[3, -1, 1], [-2, -3, 2], [1, -2, -2]], "nearest_image_Å": 12.6}, "run_times": ["a rough start in PBEsol or PBEsol+U, an HSE06 relaxation, and the couplings in HSE06 and then in the three other methods, and in PBEsol on a mesh, in VASP (155 atoms): 5,035 s on 32 vCPUs (Intel Xeon)."]}